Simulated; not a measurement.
{"formula": "LaV2Al20", "space_group": "Fd-3m", "property": "relaxed structure and ground state", "method": {"name": "HSEsol", "program": "dft", "in_general": "The crystal is relaxed with density functional theory in a plane-wave PAW code, using HSEsol, a hybrid of PBEsol with a quarter of exact exchange at short range, with spin. DFT starts from a learned potential's guess (PET-MAD or PET-OMat) where that lies near the starting structure, and from the starting structure too where the guess goes far. A few collinear magnetic orders are tried wherever a moment survives, and the relaxation keeps the starting symmetry unless such an order lowers it. All this is at 0 K, for perfectly ordered crystals, without zero-point energy, spin–orbit coupling, a Hubbard U or long-range dispersion forces. Here r²SCAN relaxes each crystal first and searches its magnetic orders. HSEsol then relaxes it again on a coarser k-mesh, and its energy is corrected to the usual mesh by the change that r²SCAN shows between the two. In HSE06, where we tested it, that leaves an error of about 2 meV per atom in an insulator, and up to 20 in a metal. Where both functionals give a crystal no moments and a gap of over 0.15 eV, and r²SCAN shows that the coarser mesh displaces its structure, that is corrected in the same way.", "caveats": ["HSEsol keeps HSE06's screening length, which HSE06's authors chose partly by its agreement with 13 solids' measured band gaps."]}, "notes": ["HSEsol began from r²SCAN's result, and ran on a coarser k-mesh. Its energy is corrected to the usual mesh by the change that r²SCAN shows between the two, which in a metal leaves it uncertain by 5 to 20 meV per atom."], "structure": {"origin_choice": 2, "cell": {"a": 14.437}, "sites": [["La", "8a", 0.125, 0.125, 0.125], ["V", "16d", 0.5, 0.5, 0.5], ["Al", "16c", 0, 0, 0], ["Al", "48f", 0.4875, 0.125, 0.125], ["Al", "96g", 0.0584, 0.0584, 0.3263]], "relaxed_in": "HSEsol", "starting_structure": "a measured one from the Crystallography Open Database", "before_relaxation": {"space_group": "Fd-3m", "origin_choice": 2, "cell": {"a": 14.623}, "sites": [["La", "8a", 0.125, 0.125, 0.125], ["V", "16d", 0.5, 0.5, 0.5], ["Al", "16c", 0, 0, 0], ["Al", "48f", 0.4871, 0.125, 0.125], ["Al", "96g", 0.0586, 0.0586, 0.3264]]}}, "values": {"volume_Å3_per_atom": 16.35, "density_g_per_cm3": 3.45, "formation_energy_eV_per_atom": -0.252, "band_gap_eV": 0.0, "magnetic_order": "none"}, "measured": ["Measured at 293 K: a = 14.623 Å (Kangas et al., Journal of Solid State Chemistry, 2012; COD 1562867). The relaxed volume is 3.8% smaller. In the measured cell, the relaxed fractional coordinates put every atom within 0.01 Å of its measured place."], "notes_on_the_results": {"notes": ["Relaxed LaV₂Al₂₀: space group Fd-3m, 46 atoms in the primitive cell, 16.35 Å³ per atom, 3.45 g/cm³", "Neighbours: La has 16 Al (4 at 3.13 and 12 at 3.21 Å). V has 12 Al (6 at 2.56 and 6 at 2.78 Å) [icosahedron]. Al1 has 12 Al at 3.09 Å and 2 La at 3.13 Å. Al2 has 2 V at 2.56 Å and 10 Al (2 at 2.70, 4 at 2.81 and 4 at 2.82 Å). Al3 has 10 Al at 2.70 to 3.09 Å, 1 V at 2.78 Å and 1 La at 3.21 Å.", "Formation energy: −0.252 eV per atom, from double hcp La (space group P6_3/mmc), bcc V (space group Im-3m, ferromagnetic in the lowest state that our search found in HSEsol, unlike the real metal) and fcc Al (space group Fm-3m).", "Magnetism: no moments. No lower state with moments came from a search in r²SCAN, or from a start with high spins in HSEsol.", "r²SCAN had relaxed the crystal to 16.53 Å³ per atom.", "Band gap (HSEsol): none, so it is a metal."]}, "run_times": {"this_calculation": ["The learned potential PET-OMat, first guess at the structure, which DFT may not use (46 atoms): 14 s on 4 vCPUs (AMD EPYC).", "r²SCAN single point, 2 runs (46 atoms, 16 k-points): 8 s and 30 s (spin-polarised) on 4 vCPUs (AMD EPYC).", "r²SCAN single point, 2 runs (46 atoms, 5×5×5 k-mesh): 7 to 8 s each on 16 vCPUs (AMD EPYC).", "r²SCAN relaxation (46 atoms, 4×4×4 k-mesh, 4 steps): 12 s on 16 vCPUs (AMD EPYC).", "HSEsol single point, 3 runs (46 atoms, 16 k-points): from 4.4 min to 21 min (spin-polarised) on 16 vCPUs, summing to 30 min.", "HSEsol relaxation (46 atoms, 16 k-points, 4 steps): 6.1 min on 16 vCPUs (AMD EPYC).", "Together these used 9.9 vCPU-hours."]}}